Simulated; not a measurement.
{"series": "Sc on Si's site in different crystals", "what_changes": "the host, in order of its band gap", "about": "These values are gathered from the members' own records, and the series may have further members that aren't given here. A pair of members is compared in the methods that have both. The methods disagree on it if two put it in opposite orders, each by more than any stated margin, and it's otherwise too close to tell if one is within that margin. Signs are counted likewise. A percentage is null where the mean size is within the margin. Agreement between methods doesn't show that they're right.", "quantities": [{"quantity": "the donor level, at which it stops being positive, in eV below the conduction-band bottom", "methods_and_checks": ["Each member is one guest atom in a supercell at one k-point, corrected for the cell's size, and usually by a larger cell in r²SCAN, which in narrow gaps has four. With VASP its structures were searched for in PBEsol and relaxed in r²SCAN, with rVV10 where that is named. The hybrids HSE06 and DD-RSH-CAM, in our DFT code, start mainly from those and from each other's, and r²SCAN's levels are set against HSE06's band edges, so the three aren't independent. Spin–orbit coupling is left out. Where an element has several sites, members may be on different ones. A value that isn't settled is left out, and the members' own records have further doubts. On 104 measured levels r²SCAN was 14% of the gap off on average, which passed our mark. It missed on 3d metals on a site and in Ge. On 105 measured levels HSE06 was 13% of the gap off on average, which passed our mark. It missed on 3d metals on a site, on interstitials and in Ge. On 98 measured levels DD-RSH-CAM was 16% of the gap off on average, which passed our mark. It missed on 3d metals on a site, on interstitials, in Ge, on single acceptors, on interstitial hydrogen and on 3d metals. The tests of the method as it's run here weren't blind: the calculation, and our rules for which values count, were refined after results on those cases had been seen, though nothing was fitted to them. In earlier blind tests against measurement, all three passed our mark on hydrogen and missed it on single donors, and r²SCAN passed it on 3d metals and missed it on single acceptors. A level in the gap is never negative, so the tally of signs says nothing here."], "members": [{"member": "GeSi3 (P-4m2)", "note": "It is (+1/−1) in each method.", "r²SCAN": 0.67, "HSE06": 0.71, "DD-RSH-CAM": 0.59}, {"member": "GeSi (F-43m)", "note": "It isn't settled in r²SCAN and HSE06.", "DD-RSH-CAM": 0.99}, {"member": "Si (Fd-3m)", "note": "It was also given starting structures that our other runs suggested, which other members may have lacked.", "r²SCAN": 0.81, "HSE06": 0.92, "DD-RSH-CAM": 0.69}, {"member": "SiC (F-43m)", "note": "None is counted, though there may be one, in each method."}, {"member": "SiC (P6_3mc)", "note": "None is counted, though there may be one, in r²SCAN and HSE06.", "DD-RSH-CAM": 3.17}, {"member": "Si2CN4 (Aea2)", "note": "None is counted, though there may be one, in r²SCAN. In HSE06 and DD-RSH-CAM a state came from a start with a further trapped hole, which r²SCAN wasn't given.", "HSE06": 5.69, "DD-RSH-CAM": 6.52}, {"member": "Si3N4 (P6_3/m)", "note": "None is counted, though there may be one, in r²SCAN and HSE06.", "DD-RSH-CAM": 6.54}, {"member": "Si3N4 (P31c)", "note": "It is (+1/−1) in each method.", "r²SCAN": 5.23, "HSE06": 5.24, "DD-RSH-CAM": 5.77}, {"member": "Si2ON2 (Cmc2_1)", "note": "None is counted, though there may be one, in r²SCAN.", "HSE06": 6.44, "DD-RSH-CAM": 6.95}, {"member": "SiO2 (P3_221)", "note": "It is (+3/0) in DD-RSH-CAM. It isn't settled in r²SCAN. It was also given starting structures that our other runs suggested, which other members may have lacked.", "HSE06": 6.53, "DD-RSH-CAM": 7.89}], "agreement": {"margin": 0.05, "all methods": {"on_each_member's_sign": {"agree": 6, "disagree": 0}, "on_each_pair's_order": {"agree": 15, "disagree": 0}}, "HSE06 against DD-RSH-CAM": {"on_each_member's_sign": {"agree": 6, "disagree": 0}, "on_each_pair's_order": {"agree": 15, "disagree": 0}, "mean_difference": -0.48, "mean_absolute_difference_as_percent_of_the_mean_size": 12.6, "mean_absolute_difference_in_changes_between_members_as_percent_of_their_mean_size": 19.3}, "r²SCAN against DD-RSH-CAM": {"on_each_member's_sign": {"agree": 3, "disagree": 0}, "on_each_pair's_order": {"agree": 3, "disagree": 0}, "mean_difference": -0.113, "mean_absolute_difference_as_percent_of_the_mean_size": 10.5, "mean_absolute_difference_in_changes_between_members_as_percent_of_their_mean_size": 12.7}}}, {"quantity": "the acceptor level, at which it turns negative, in eV above the valence-band top", "methods_and_checks": ["Each member is one guest atom in a supercell at one k-point, corrected for the cell's size, and usually by a larger cell in r²SCAN, which in narrow gaps has four. With VASP its structures were searched for in PBEsol and relaxed in r²SCAN, with rVV10 where that is named. The hybrids HSE06 and DD-RSH-CAM, in our DFT code, start mainly from those and from each other's, and r²SCAN's levels are set against HSE06's band edges, so the three aren't independent. Spin–orbit coupling is left out. Where an element has several sites, members may be on different ones. A value that isn't settled is left out, and the members' own records have further doubts. On 104 measured levels r²SCAN was 14% of the gap off on average, which passed our mark. It missed on 3d metals on a site and in Ge. On 105 measured levels HSE06 was 13% of the gap off on average, which passed our mark. It missed on 3d metals on a site, on interstitials and in Ge. On 98 measured levels DD-RSH-CAM was 16% of the gap off on average, which passed our mark. It missed on 3d metals on a site, on interstitials, in Ge, on single acceptors, on interstitial hydrogen and on 3d metals. The tests of the method as it's run here weren't blind: the calculation, and our rules for which values count, were refined after results on those cases had been seen, though nothing was fitted to them. In earlier blind tests against measurement, all three passed our mark on hydrogen and missed it on single donors, and r²SCAN passed it on 3d metals and missed it on single acceptors. A level in the gap is never negative, so the tally of signs says nothing here."], "members": [{"member": "GeSi3 (P-4m2)", "note": "It is (+1/−1) in each method.", "r²SCAN": 0.26, "HSE06": 0.2, "DD-RSH-CAM": 0.28}, {"member": "Si (Fd-3m)", "note": "It was also given starting structures that our other runs suggested, which other members may have lacked.", "r²SCAN": 0.54, "HSE06": 0.47, "DD-RSH-CAM": 0.53}, {"member": "SiC (F-43m)", "note": "It rests on a trapped carrier's orbital in r²SCAN.", "r²SCAN": 0.69, "HSE06": 0.55, "DD-RSH-CAM": 0.73}, {"member": "SiC (P6_3mc)", "note": "It rests on a trapped carrier's orbital in r²SCAN.", "r²SCAN": 0.6, "HSE06": 0.44, "DD-RSH-CAM": 0.61}, {"member": "Si2CN4 (Aea2)", "note": "It rests on a trapped carrier's orbital in r²SCAN. In HSE06 and DD-RSH-CAM a state came from a start with a further trapped hole, which r²SCAN wasn't given.", "r²SCAN": 1.35, "HSE06": 0.64, "DD-RSH-CAM": 1.58}, {"member": "Si3N4 (P6_3/m)", "note": "It rests on a trapped carrier's orbital in r²SCAN.", "r²SCAN": 0.95, "HSE06": 0.58, "DD-RSH-CAM": 1.29}, {"member": "Si3N4 (P31c)", "note": "It is (+1/−1) in each method.", "r²SCAN": 0.91, "HSE06": 0.89, "DD-RSH-CAM": 1.49}, {"member": "Si2ON2 (Cmc2_1)", "note": "It rests on a trapped carrier's orbital in r²SCAN.", "r²SCAN": 1.39, "HSE06": 0.8, "DD-RSH-CAM": 1.91}, {"member": "SiO2 (P3_221)", "note": "It rests on a trapped carrier's orbital in r²SCAN. It was also given starting structures that our other runs suggested, which other members may have lacked.", "r²SCAN": 2.54, "HSE06": 1.48, "DD-RSH-CAM": 3.71}], "agreement": {"margin": 0.05, "all methods": {"on_each_member's_sign": {"agree": 9, "disagree": 0}, "on_each_pair's_order": {"agree": 30, "disagree": 2, "too_close_to_tell": 4}}, "HSE06 against r²SCAN": {"on_each_member's_sign": {"agree": 9, "disagree": 0}, "on_each_pair's_order": {"agree": 30, "disagree": 2, "too_close_to_tell": 4}, "mean_difference": -0.353, "mean_absolute_difference_as_percent_of_the_mean_size": 34.5, "mean_absolute_difference_in_changes_between_members_as_percent_of_their_mean_size": 55.0}, "DD-RSH-CAM against r²SCAN": {"on_each_member's_sign": {"agree": 9, "disagree": 0}, "on_each_pair's_order": {"agree": 34, "disagree": 0, "too_close_to_tell": 2}, "mean_difference": 0.322, "mean_absolute_difference_as_percent_of_the_mean_size": 31.6, "mean_absolute_difference_in_changes_between_members_as_percent_of_their_mean_size": 57.6}}}, {"quantity": "formation energy from the elements at 0 K, with the Fermi level in mid-gap, in eV", "methods_and_checks": ["The guest comes from its element at 0 K, and any atom that it replaces returns to its own, so no compound limits their chemical potentials. The Fermi level is in the middle of HSE06's gap, and each method has its own lowest charge there. The elements have r²SCAN's structures and magnetic orders in each method, but for weak moments and moves worth under 0.05 eV, and any change that r²SCAN found in a larger supercell is added in each. Unless it's noted otherwise, the r²SCAN and rev-vdW-DF2 values are VASP's, shifted by our DFT code's difference from it on single points in r²SCAN. The HSE06 value comes from the same code and supercells as its levels, with no dispersion forces. The rev-vdW-DF2 value comes from single points in VASP on r²SCAN's structures and spins, at each charge within 0.5 eV of the lowest in r²SCAN. HSE06's and rev-vdW-DF2's formation energies haven't been checked against measurements."], "members": [{"member": "GeSi3 (P-4m2)", "note": "The charge in mid-gap is −1 in r²SCAN, −1 in HSE06, 0 in rev-vdW-DF2. HSE06's value rests on elemental Sc, and a hybrid is poorly suited to a metal with partly filled d bands.", "r²SCAN": 1.67, "HSE06": 1.73, "rev-vdW-DF2": 1.7}, {"member": "Si (Fd-3m)", "note": "The charge in mid-gap is −1 in r²SCAN, −1 in HSE06, 0 in rev-vdW-DF2. HSE06's value rests on elemental Sc, and a hybrid is poorly suited to a metal with partly filled d bands. It was also given starting structures that our other runs suggested, which other members may have lacked.", "r²SCAN": 2.23, "HSE06": 2.26, "rev-vdW-DF2": 2.2}, {"member": "SiC (F-43m)", "note": "HSE06's value rests on elemental Sc, and a hybrid is poorly suited to a metal with partly filled d bands.", "r²SCAN": 2.63, "HSE06": 2.63, "rev-vdW-DF2": 2.67}, {"member": "SiC (P6_3mc)", "note": "HSE06's value rests on elemental Sc, and a hybrid is poorly suited to a metal with partly filled d bands.", "r²SCAN": 1.83, "HSE06": 1.82, "rev-vdW-DF2": 1.91}, {"member": "Si2CN4 (Aea2)", "note": "HSE06's value rests on elemental Sc, and a hybrid is poorly suited to a metal with partly filled d bands. In HSE06 and DD-RSH-CAM a state came from a start with a further trapped hole, which r²SCAN wasn't given.", "r²SCAN": -0.42, "HSE06": -0.43, "rev-vdW-DF2": -0.51}, {"member": "Si3N4 (P6_3/m)", "note": "HSE06's value rests on elemental Sc, and a hybrid is poorly suited to a metal with partly filled d bands.", "r²SCAN": 0.06, "HSE06": -0.06, "rev-vdW-DF2": 0.12}, {"member": "ZrSiO4 (I4_1/amd)", "note": "HSE06's value rests on elemental Sc, and a hybrid is poorly suited to a metal with partly filled d bands.", "r²SCAN": 1.19, "HSE06": 1.0, "rev-vdW-DF2": 1.07}, {"member": "Si3N4 (P31c)", "note": "HSE06's value rests on elemental Sc, and a hybrid is poorly suited to a metal with partly filled d bands.", "r²SCAN": -0.09, "HSE06": -0.18, "rev-vdW-DF2": -0.05}, {"member": "Si2ON2 (Cmc2_1)", "note": "HSE06's value rests on elemental Sc, and a hybrid is poorly suited to a metal with partly filled d bands.", "r²SCAN": 0.13, "HSE06": 0.07, "rev-vdW-DF2": -0.06}, {"member": "HfSiO4 (I4_1/amd)", "note": "HSE06's value rests on elemental Sc, and a hybrid is poorly suited to a metal with partly filled d bands.", "r²SCAN": 1.01, "HSE06": 0.95, "rev-vdW-DF2": 1.02}, {"member": "SiO2 (P3_221)", "note": "HSE06's value rests on elemental Sc, and a hybrid is poorly suited to a metal with partly filled d bands. It was also given starting structures that our other runs suggested, which other members may have lacked.", "r²SCAN": 0.4, "HSE06": 0.36, "rev-vdW-DF2": 0.07}], "agreement": {"margin": 0.1, "all methods": {"on_each_member's_sign": {"agree": 7, "disagree": 0, "too_close_to_tell": 4}, "on_each_pair's_order": {"agree": 50, "disagree": 1, "too_close_to_tell": 4}}, "HSE06 against r²SCAN": {"on_each_member's_sign": {"agree": 8, "disagree": 0, "too_close_to_tell": 3}, "on_each_pair's_order": {"agree": 52, "disagree": 0, "too_close_to_tell": 3}, "mean_difference": -0.0445, "mean_absolute_difference_as_percent_of_the_mean_size": 5.7, "mean_absolute_difference_in_changes_between_members_as_percent_of_their_mean_size": 6.7}, "rev-vdW-DF2 against r²SCAN": {"on_each_member's_sign": {"agree": 7, "disagree": 0, "too_close_to_tell": 4}, "on_each_pair's_order": {"agree": 51, "disagree": 0, "too_close_to_tell": 4}, "mean_difference": -0.0455, "mean_absolute_difference_as_percent_of_the_mean_size": 8.7, "mean_absolute_difference_in_changes_between_members_as_percent_of_their_mean_size": 11.4}}}]}